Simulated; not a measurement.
{"formula": "Tl2Nb3TeS6", "space_group": "P-62m", "property": "relaxed structure and formation energy", "method": {"name": "r²SCAN", "program": "our DFT code", "known_error": "On compounds other than oxides and halides in our tests, it missed measured formation enthalpies by 0.06 eV per atom and volumes by 1.6% on average. Its competing phases and elements may have used any of our builds. Put on one zero, their energies agreed within 0.13 meV per atom in nine of ten, but about one magnetic run in fifty ended in another state."}, "notes": ["A learned potential took the relaxation's first steps, and DFT finished it. No distortion of lower symmetry was looked for, except any that an order of spins or orbitals brings, so the crystal may be unstable against one.", "The values with spin–orbit coupling rest on a further run, with no atom moved. All the others leave it out. In our tests on six compounds, our DFT code and VASP differed by 0.01 eV per atom on average in the coupling's effect on the formation energy.", "The hull is built from a list of measured and predicted phases of these elements, in the same method. Most of those were relaxed by a learned potential and then loosely by DFT, which in a few left the potential's cell as it was.", "In our tests the cohesive energies of 22 transition metals missed by 0.4 eV per atom on average, and a compound carries its elements' errors in proportion.", "Without spin–orbit coupling, which lowers free atoms of Tl, Pb, Bi and Po, the cohesive energy is too high.", "The states at the Fermi level are averaged over about 0.1 eV.", "A label such as S1 counts that element's sites, in the structure's order.", "Our list of phases has no other structure of this formula, so none was compared."], "values": {"formation_energy_eV_per_atom": -1.006, "energy_above_hull_meV_per_atom": 53, "cohesive_energy_eV_per_atom": 4.63, "band_gap_eV": 0.0, "states_at_fermi_level_per_eV_per_atom": 0.41, "unenhanced_sommerfeld_coefficient_mJ_per_K2_per_mol_of_atoms": 0.96, "density_g_per_cm3": 6.18, "volume_Å3_per_atom": 22.54, "magnetic_order": "none", "formation_energy_with_spin_orbit_eV_per_atom": -0.992, "band_gap_with_spin_orbit_eV": 0.0, "states_at_fermi_level_with_spin_orbit_per_eV_per_atom": 0.43, "dimensions_of_bonding": 3, "is_polar": false, "nearest_neighbours_Å": {"Nb–S": 2.48, "Te–S": 2.97, "Tl–S": 2.99}, "neighbours": {"Tl": "2 S at 2.99 Å (180° apart), 3 Tl at 3.40 Å and 3 Te at 3.40 Å [TlS₂Te₃ trigonal bipyramid]", "Nb": "6 S (4 at 2.48 and 2 at 2.50 Å) and 6 Nb (4 at 3.39 and 2 at 3.40 Å) [NbS₆ trigonal prism]", "Te": "2 S at 2.97 Å (180° apart) and 6 Tl at 3.40 Å", "S1": "3 Nb at 2.50 Å and 1 Te at 2.97 Å", "S2": "3 Nb at 2.48 Å and 1 Tl at 2.99 Å"}, "lowest_mixture_of_other_formulas": [{"formula": "TlNb2S4", "space_group": "Imm2", "share_of_atoms": 0.875, "formation_energy_eV_per_atom": -1.183, "structure_is_by_analogy": true}, {"formula": "Tl2Te3", "space_group": "C2/c", "share_of_atoms": 0.104, "formation_energy_eV_per_atom": -0.234, "structure_is_from": "the Materials Project"}, {"formula": "Te", "share_of_atoms": 0.021}], "energy_above_that_mixture_meV_per_atom": 53}, "structure": {"cell": {"a": 5.884, "c": 9.023}, "sites": [["Tl", "2c", "1/3", "2/3", 0], ["Nb", "3g", 0.3341, 0, 0.5], ["Te", "1a", 0, 0, 0], ["S", "2e", 0, 0, 0.3293], ["S", "4h", "1/3", "2/3", 0.3318]], "relaxed_in": "r²SCAN", "before_relaxation": {"source": "a calculated one, made by putting other elements into a structure from the Materials Project or the Crystallography Open Database and relaxing it with the learned potential PET-OMat", "space_group": "Amm2", "cell": {"a": 9.045, "b": 10.197, "c": 5.89}, "sites": [["Tl", "4d", 0, 0.1669, 0], ["Nb", "2b", 0.5, 0, 0.1301], ["Nb", "4e", 0.5, 0.1674, 0.631], ["Te", "2a", 0, 0, 0.4935], ["S", "4c", 0.3274, 0, 0.4662], ["S", "8f", 0.3297, 0.1666, 0.9634]]}}, "notes_on_the_results": {"notes": ["The crystal's relaxation began in space group Amm2 with 12 atoms in the primitive cell, and ended within 0.03 Å of the higher symmetry of space group P-62m.", "Through its 3 Te and 2 S, Tl shares edges with 3 Tl, and corners with 9 Tl (Tl–Te–Tl 120 to 180°) and 6 Nb. Through its 6 S, Nb shares edges with 6 Nb, and corners with 4 Tl.", "The formation energy is relative to hcp Tl, bcc Nb, trigonal Te and orthorhombic S₈.", "No lower state came from starting with parallel or opposed spins."]}, "run_times": {"relaxation_and_ground_state": ["The learned potential PET-MAD, first guess at the structure, which DFT may not use (12 atoms): 10 s on 4 vCPUs (AMD EPYC).", "Our DFT code, r²SCAN single point, 6 runs (12 atoms): from 18 s (128 k-points, light settings) to 73 s (120 k-points, spin-polarised, light settings) on 4 vCPUs (Intel Xeon), summing to 4.1 min.", "Our DFT code, r²SCAN single point, 5 runs (spin-polarised, light settings): from 24 s (12 atoms, 120 k-points) to 36 s (24 atoms, 64 k-points) on 16 vCPUs (Intel Xeon), summing to 2.5 min.", "Our DFT code, r²SCAN relaxation, 2 runs (12 atoms): 23 s (180 k-points, 7 steps) and 24 s (400 k-points, 4 steps) on 16 vCPUs (Intel Xeon).", "Our DFT code, r²SCAN single point with band energies (12 atoms, 180 k-points, bands at 148 k-points): 37 s on 16 vCPUs (Intel Xeon).", "Our DFT code, r²SCAN single point with density of states (12 atoms, 90 k-points, 720-point k-mesh for the density of states): 17 s on 16 vCPUs (Intel Xeon).", "Our DFT code, r²SCAN+SOC single point with density of states (12 atoms, 90 k-points, 720-point k-mesh for the density of states): 1.7 min on 16 vCPUs (Intel Xeon).", "Together these used 1.9 vCPU-hours."]}}